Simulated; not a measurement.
{"formula": "K2UO4", "space_group": "I4/mmm", "property": "infrared spectrum", "method": {"name": "r²SCAN, from the harmonic vibrations at Γ and the Born charges", "program": "dft", "known_error": "In our tests of r²SCAN on 200 measured infrared and Raman lines of 41 crystals, half of the frequencies were within 1.6% and nine in ten within 7%, soft ones worst, but no intensity was compared with a measurement."}, "notes": ["By symmetry, the optical modes are 2A1g + 2Eg, seen in Raman spectra alone; 3A2u + 4Eu, seen in infrared spectra alone; and B2u, seen in neither.", "Only a few kinds of bond are examined in naming a mode's motion, so it may also stretch others.", "The lines are at their harmonic, transverse frequencies. Stability away from Γ wasn't calculated. Intensities are areas, averaged over directions and for a mole of the formula as it's written. A relative one has the largest as 100, and is null where symmetry forbids the line. Brackets give the direction of the field that is absorbed. Only the main shares of the kinetic energy are given.", "In our test on UO₂F₂, two programs' U–O stretches differed by 5 to 7%.", "The values leave out spin–orbit coupling.", "The remaining notes are on the crystal's structure and ground state.", "Where empty 5f levels set the gap, that in r²SCAN can be far narrower than a hybrid functional's, and we haven't tested it against measurement.", "With spin–orbit coupling a gap in r²SCAN is usually too narrow, so it needn't be nearer the real one than the gap without."], "structure": {"cell": {"a": 4.34, "c": 13.2}, "sites": [["K", "4e", 0, 0, 0.3491], ["U", "2a", 0, 0, 0], ["O", "4c", 0, 0.5, 0], ["O", "4e", 0, 0, 0.146]], "relaxed_in": "r²SCAN", "starting_structure": "a measured one from the Crystallography Open Database"}, "values": {"infrared_active_lines": 7, "strongest_line_cm-1": 455, "its_intensity_km_per_mol": 4168, "total_intensity_km_per_mol": 6640, "highest_polar_longitudinal_frequency_cm-1": 782, "lines": [{"frequency_cm-1": 100, "symmetry": "Eg", "relative_intensity": null, "raman_active": true, "kinetic_energy": "K 99%"}, {"frequency_cm-1": 100, "symmetry": "Eu (⊥ c)", "relative_intensity": 4, "raman_active": false, "kinetic_energy": "K 79%"}, {"frequency_cm-1": 148, "symmetry": "A2u (∥ c)", "relative_intensity": 3, "raman_active": false, "kinetic_energy": "K 79%, U 15%"}, {"frequency_cm-1": 166, "symmetry": "A1g", "relative_intensity": null, "raman_active": true, "kinetic_energy": "K 100%"}, {"frequency_cm-1": 195, "symmetry": "Eu (⊥ c)", "relative_intensity": 0, "raman_active": false, "kinetic_energy": "O 100%"}, {"frequency_cm-1": 211, "symmetry": "Eg", "relative_intensity": null, "raman_active": true, "kinetic_energy": "O 99%"}, {"frequency_cm-1": 246, "symmetry": "Eu (⊥ c)", "relative_intensity": 22, "raman_active": false, "kinetic_energy": "O 79%, U 20%"}, {"frequency_cm-1": 247, "symmetry": "B2u", "relative_intensity": null, "raman_active": false, "kinetic_energy": "O 100%"}, {"frequency_cm-1": 302, "symmetry": "A2u (∥ c)", "relative_intensity": 0, "raman_active": false, "kinetic_energy": "O 90%"}, {"frequency_cm-1": 455, "symmetry": "Eu (⊥ c)", "relative_intensity": 100, "raman_active": false, "kinetic_energy": "O 97%", "motion": "stretches U–O"}, {"frequency_cm-1": 660, "symmetry": "A2u (∥ c)", "relative_intensity": 30, "raman_active": false, "kinetic_energy": "O 87%", "motion": "stretches U–O"}, {"frequency_cm-1": 689, "symmetry": "A1g", "relative_intensity": null, "raman_active": true, "kinetic_energy": "O 100%", "motion": "stretches U–O"}]}, "ground_state": {"method": "r²SCAN", "program": "dft", "energy_above_hull_meV_per_atom": 0, "magnetic_order": "none"}, "notes_on_the_results": {"notes": ["The Born charges, as means over directions and each element's atoms, are 1.18 for K, 6.18 for U and −2.14 for O. A line's dipole needn't follow from the mean Born charges, since their principal values run from −5.98 to −0.66 for O."]}, "run_times": {"this_property": ["r²SCAN DFPT Γ-point phonons, permittivity and Born charges with their ground state (7 atoms, 147 k-points, 256-point k-mesh for the field's response in a reduced basis, 576-point k-mesh for the sum of the electric susceptibility): 1.9 min on 16 vCPUs (AMD EPYC)."]}}